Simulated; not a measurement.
{"formula": "GeAsS", "space_group": "Pnna", "property": "relaxed structure and formation energy", "method": {"name": "r²SCAN+rVV10", "program": "dft", "known_error": "On layered crystals in our tests, it missed measured formation enthalpies by 0.08 eV per atom and volumes by 1.9% on average. Its competing phases and elements may have used any of our builds. Put on one zero, their energies agreed within 0.13 meV per atom in nine of ten, but about one magnetic run in fifty ended in another state."}, "notes": ["A learned potential took the relaxation's first steps, and DFT finished it. No distortion of lower symmetry was looked for, except any that an order of spins or orbitals brings, so the crystal may be unstable against one.", "The hull is built from a list of measured and predicted phases of these elements, in the same method. Most of those were relaxed by a learned potential and then loosely by DFT, which in a few left the potential's cell as it was.", "A label such as Ge1 counts that element's sites, in the structure's order.", "Our list of phases has no other structure of this formula, so none was compared.", "The gap in r²SCAN+rVV10 is typically 20 to 30% too narrow, by our tests."], "values": {"formation_energy_eV_per_atom": -0.254, "energy_above_hull_meV_per_atom": 0, "cohesive_energy_eV_per_atom": 3.65, "band_gap_eV": 2.1, "gap_is_direct": false, "least_direct_gap_eV": 2.28, "density_g_per_cm3": 4.12, "volume_Å3_per_atom": 24.16, "magnetic_order": "none", "dimensions_of_bonding": 2, "is_polar": false, "nearest_neighbours_Å": {"Ge–S": 2.22, "Ge–As": 2.44}, "neighbours": {"Ge1": "2 S at 2.22 Å (103° apart) and 2 As at 2.47 Å [GeS₂As₂ tetrahedron, angles 99 to 115°]", "Ge2": "2 S at 2.25 Å and 2 As at 2.44 Å [GeS₂As₂ tetrahedron, angles 99 to 125°]", "As": "2 Ge at 2.44 and 2.47 Å and 1 As at 2.46 Å", "S": "2 Ge at 2.22 and 2.25 Å (96° apart)"}, "shortest_distances_of_other_pairs_Å": {"Ge–Ge": 3.33}, "lowest_mixture_of_other_formulas": [{"formula": "GeAs2", "space_group": "Pbam", "share_of_atoms": 0.5, "formation_energy_eV_per_atom": -0.059, "structure_is_from": "the Materials Project"}, {"formula": "GeS2", "space_group": "I-42d", "share_of_atoms": 0.5, "formation_energy_eV_per_atom": -0.399, "structure_is_from": "the Materials Project"}], "energy_above_that_mixture_meV_per_atom": -25}, "structure": {"cell": {"a": 4.981, "b": 10.004, "c": 11.635}, "sites": [["Ge", "4c", 0.25, 0, 0.2373], ["Ge", "4d", 0.6909, 0.25, 0.25], ["As", "8e", 0.0814, 0.5897, 0.8751], ["S", "8e", 0.0743, 0.651, 0.3811]], "relaxed_in": "r²SCAN+rVV10", "before_relaxation": {"source": "a guess, made by putting other elements into another crystal's structure, and relaxing or resizing it with learned potentials", "space_group": "Pnna", "cell": {"a": 4.99, "b": 10.047, "c": 12.299}, "sites": [["Ge", "4c", 0.25, 0, 0.2385], ["Ge", "4d", 0.6891, 0.25, 0.25], ["As", "8e", 0.0821, 0.5896, 0.8687], ["S", "8e", 0.0739, 0.6495, 0.3741]]}}, "notes_on_the_results": {"notes": ["Through its 2 As and 2 S, each Ge shares corners with 4 Ge (Ge–S/As–Ge 96 to 99°).", "The strongest bonds, judged by their lengths, form layers, and the shortest contact between those is As–As at 3.51 Å.", "The formation energy is relative to diamond Ge, grey As and orthorhombic S₈.", "The relaxed crystal is itself among the listed phases, one built by analogy with a form of GeAsSe.", "No moments survive from a start with parallel spins.", "The band gap is indirect, from a point near k = (0.36, 0, 0) to a point near k = (0.26, 0.35, 0.5). The least direct gap lies at a point near k = (0.29, 0.37, 0.5). Here k is in the reciprocal axes of the conventional cell."]}, "run_times": {"relaxation_and_ground_state": ["The learned potential PET-MAD, first guess at the structure, which DFT may not use (24 atoms): 14 s on 4 vCPUs (AMD EPYC).", "r²SCAN+rVV10 single point (24 atoms, 16 k-points, spin-polarised): 28 s on 4 vCPUs (AMD EPYC).", "r²SCAN+rVV10 relaxation, 2 runs (24 atoms): 9 s (72 k-points, 2 steps) and 22 s (16 k-points, 9 steps) on 16 vCPUs (AMD EPYC).", "r²SCAN+rVV10 single point with band energies, 4 runs (24 atoms, 16 k-points): from 7 s (bands at 10 k-points) to 18 s (bands at 53 k-points) on 16 vCPUs, summing to 46 s.", "Together these used 23 vCPU-minutes."]}}